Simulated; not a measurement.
{"formula": "LaCu2Au", "space_group": "Cmcm", "property": "optical response and colour of a metal", "method": {"name": "r²SCAN", "program": "dft", "known_error": "In our tests on 21 metals, its reflectance near 633 nm missed the measured one by 4 percentage points in the median, but by 19 to 28 in copper, TiN and AuAl₂, and in an earlier test by 38 in VN."}, "notes": ["The spectrum is that of independent particles, without local fields or spin–orbit coupling. The free electrons' damping isn't calculated, but taken as 0.1 eV. The transitions between bands are smeared by 0.1 eV, and their lifetimes, which would smooth peaks and dips, are left out.", "A reflectance is a flat surface's at normal incidence, and the colour is that of its mirror reflection in daylight. They and ε are means over polarisations. The film is free-standing and has that mean ε, and the sunlight is AM1.5G. The sphere is far smaller than the wavelength, and a value for a range is a mean over photon energy.", "r²SCAN puts the filled d bands of Cu and Au too high, so any transitions from them begin too low, in a true metal by some tenths of an eV. r²SCAN misplaces the f levels of La, so the transitions from or to them are unreliable.", "The lowest plasmon is taken as the first energy at which ε₁ rises through zero with an ε₂ under 2, or under 5 if that zero is sharp. The strongest peak of energy loss can lie far higher. Over 8 eV ε₁ often grazes zero, so the plasmon can be many eV wide, and another zero could have counted. Its energy hasn't been tested against measurement."], "values": {"unscreened_plasma_energy_of_free_electrons_eV": 4.26, "least_unscreened_plasma_energy_over_polarisations_eV": 3.38, "polarisation_of_plasmon_and_onset": "along a", "lowest_plasmon_eV": 11.88, "interband_onset_eV": null, "reflectance_percent": {"450 nm": 50, "550 nm": 52, "633 nm": 58, "650 nm": 59}, "permittivity_at_633_nm": {"ε1": -6.1, "ε2": 15}, "interband_ε2": {"0.5 eV": 72, "0.75 eV": 50, "1 eV": 40, "1.25 eV": 31, "1.5 eV": 23, "2 eV": 14, "3 eV": 11, "5 eV": 6.3}, "plasmonic_quality_−ε1/ε2_at_633_nm": 0.42, "colour_CIELAB": {"L*": 78, "a*": 5, "b*": 4, "C*": 6}, "sunlight_absorbed_by_an_opaque_piece_percent": 37, "daylight_through_a_10_nm_film_percent": 33, "width_of_hyperbolic_range_eV": 0.0, "absorption_of_a_small_sphere_in_water_um2_per_um3": {"400 to 700 nm": 21, "700 to 1350 nm": 5.0}, "mean_interband_ε2_from_800_to_2500_nm": 41}, "structure": {"cell": {"a": 4.505, "b": 10.323, "c": 6.633}, "sites": [["La", "4c", 0, 0.0974, 0.25], ["Cu", "8f", 0, 0.387, 0.0656], ["Au", "4c", 0, 0.8014, 0.25]], "relaxed_in": "r²SCAN", "starting_structure": "a calculated one from the Alexandria database"}, "ground_state": {"method": "r²SCAN", "program": "dft", "energy_above_hull_meV_per_atom": 63, "magnetic_order": "none"}, "notes_on_the_results": {"notes": ["The free electrons' plasma energy is 4.26 eV (4.7 along a, 3.4 along b and 4.6 along c). The plasmon is given for light polarised along a, where the crystal conducts best. With the transitions between bands, the lowest plasmon lies at 11.88 eV, where that polarisation's ε₁ rises through zero and ε₂, with the free electrons' part, is 1.1.", "For light polarised along a, the ε₂ of the transitions between bands is already over 1 at 0.3 eV, the lowest energy that is looked at, so no onset is given. A clear window, in which it stays under 1 just above the plasmon, is looked for only where the plasmon lies under 5 eV.", "At 633 nm, depending on the polarisation, it reflects 60% along a, 57% along b and 59% along c, a contrast of 3 points.", "The absorption of a small sphere of it in water has no strong, clear peak between 0.5 and 5 eV, but rises to 70 μm² per μm³ by 5 eV. The sphere's plasmon needs ε₁ near −3.5 and a small ε₂.", "From 4.84 eV to 5.52 eV, ε₁ is negative for one polarisation and positive for another, and that is the widest of several such stretches. But to count as hyperbolic it has to be larger in size than ε₂ in both, and no such range is 0.05 eV wide. Within that stretch it comes nearest at 5.28 eV, where ε is −1.6 + 5.8i along a, 1.4 + 6.6i along b and −1.8 + 5.4i along c."]}, "run_times": {"this_property": ["r²SCAN single point with independent-particle optics (8 atoms, 480 k-points, 240-point k-mesh for the optics, 139 bands, k·p interpolation between the k-points): 2.1 min on 4 vCPUs (Intel Xeon)."]}}